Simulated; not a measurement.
{"formula": "GaAl7N8", "space_group": "Cm", "property": "a dopant's or impurity's charge states, levels and formation energy", "of": {"defect": "Li on Al's site", "site": ["Al", "2a", 0.5827, 0, 0.666]}, "series": ["Guests on Al's site in GaAl7N8 (Cm)", "Li on Al's site in different crystals"], "results": {"r²SCAN": {"method": {"name": "r²SCAN supercell at one k-point, searched from several starting structures in PBEsol, corrected for its size, and set against HSE06's band edges, with the energies of the states that are stable or nearly so from a larger supercell of 128 atoms", "program": "VASP 6.6.1 for the supercells and the alignment of the band edges, and our DFT code for the host's permittivities, gap in HSE06 and competing phases, with our own scripts for the search, the relaxations and the size correction", "known_error": "As it's run here, against 16 measured levels of s and p elements on a site (12 in Si or Ge), this method was 0.09 eV off on average, or 7% of the gap (34% at worst), where guessing mid-gap is 31% off. That passed our mark. It gave no value for 2 more. The tests of the method as it's run here weren't blind: the calculation, and our rules for which values count, were refined after results on those cases had been seen, though nothing was fitted to them. Localised holes have come out as much as 0.8 eV too deep, which for Zn in Ga₂O₃ was 108% of the measured depth. Formation energies were checked only for 8 interstitial 3d metals in Si, and were 0.43 eV (16%) from measured ones on average, and mostly too low.", "formation_energies": "They are VASP's, all lowered by 0.04 eV, which is our DFT code's difference from it on single points at a charge of −2, each with its own elements. That is because VASP's PAW files here are lighter."}, "values": {"host_band_gap_in_HSE06_eV": 5.23, "stable_charges": [0, -1, -2], "further_charges_may_be_stable": true, "transition_levels": [{"charges": "0/-1", "above_valence_band_eV": null, "below_conduction_band_eV": null}, {"charges": "-1/-2", "rests_on": "the carrier's orbital in the distorted cell without it, which avoids self-interaction", "above_valence_band_eV": 2.11, "below_conduction_band_eV": 3.12, "kind": "hole localised at the defect"}], "formation_energy_with_fermi_level_at_valence_band_top_eV": {"0": null, "-1": 5.57, "-2": 7.68}, "formation_energy_with_fermi_level_in_mid_gap_eV": 2.45, "growth_for_these_energies": {"favours_the_defect": "most", "chemical_potentials_from_elements_at_0_K_eV": {"Li": -0.56, "Al": -2.23}, "in_equilibrium_with": ["N₂ gas at 1000 K and 1 bar", "solid Li₃AlN₂ from the Materials Project", "solid AlN from the Materials Project"]}, "unpaired_electrons": {"-1": 1, "-2": 0}, "capture_of_a_carrier": {"charge_before": -1, "captures": "electron", "zero_phonon_line_eV": 3.12, "relaxation_energy_eV": 0.76, "mean_phonon_energy_meV": 76, "huang_rhys_factor": 10.0, "classical_barrier_to_nonradiative_capture_eV": 1.82, "emission_peak_if_radiative_eV": 2.36, "emission_width_at_300_K_eV": 0.6}}, "bader_charges": {"method": "Bader's partition of r²SCAN's density in our DFT code, on VASP's structures and spins, in units of e. They are usually much smaller than formal charges.", "by_the_cell's_charge": {"+4": {"guest": 0.86, "atom_that_it_replaces": 2.5, "nearest_neighbours": [{"element": "N", "count": 6, "mean_charge": -1.6, "in_the_perfect_crystal": -2.4}]}, "−2": {"guest": 0.87, "atom_that_it_replaces": 2.5, "nearest_neighbours": [{"element": "N", "count": 4, "mean_charge": -2.41, "in_the_perfect_crystal": -2.45}]}}}, "second_code": {"method": "Our DFT code repeated the stable states in r²SCAN as single points on VASP's structures and spins, with its own PAW files and its own energies of the elements. It then searched each for a lower electronic state, with the spin free and the atoms held. The structures, the band edges, any change in a larger supercell and any hydrogen-like estimate are taken from the first calculation, so those aren't checked. For a localised carrier only the closed shell at its structure was repeated, since its energy is taken from that.", "levels_above_valence_band": {"(−1/−2)": {"VASP_eV": 2.11, "dft_eV": 2.11, "difference_as_percent_of_the_gap": -0.1}}, "formation_energy_from_the_elements_in_mid_gap": {"VASP_eV": 4.15, "dft_eV": 4.11, "difference_as_percent": -0.9}, "search_by_charge": {"+4": "It found no state more than 0.05 eV lower.", "−2": "It found no state more than 0.05 eV lower."}}}, "HSE06": {"method": {"name": "HSE06 supercell at one k-point, with the atoms relaxed from where r²SCAN left them after a search in PBEsol, and from its own state with a further hole, and corrected for its size, with r²SCAN's changes of energy in a larger supercell of 128 atoms", "program": "Our DFT code, after the semilocal runs in VASP 6.6.1, with our own scripts for the search, the relaxations and the size correction", "known_error": "As it's run here, against 18 measured levels of s and p elements on a site (13 in Si or Ge), this method was 0.08 eV off on average, or 9% of the gap (36% at worst), and mostly too high, where guessing mid-gap is 32% off. That passed our mark. The tests of the method as it's run here weren't blind: the calculation, and our rules for which values count, were refined after results on those cases had been seen, though nothing was fitted to them. It usually binds a localised hole less deeply than the study in r²SCAN does."}, "values": {"host_band_gap_eV": 5.23, "stable_charges": [1, 0, -1, -2], "further_charges_may_be_stable": true, "transition_levels": [{"charges": "+1/0", "above_valence_band_eV": 0.3, "below_conduction_band_eV": 4.93}, {"charges": "0/-1", "above_valence_band_eV": 1.01, "below_conduction_band_eV": 4.22}, {"charges": "-1/-2", "above_valence_band_eV": 1.74, "below_conduction_band_eV": 3.49}], "capture_of_a_carrier": {"charge_before": -1, "captures": "electron", "zero_phonon_line_eV": 3.49, "relaxation_energy_eV": 0.8, "mean_phonon_energy_meV": 76, "huang_rhys_factor": 10.5, "classical_barrier_to_nonradiative_capture_eV": 2.27, "emission_peak_if_radiative_eV": 2.69, "emission_width_at_300_K_eV": 0.61}}}, "DD-RSH-CAM": {"method": {"name": "DD-RSH-CAM supercell at one k-point, with the atoms relaxed from where r²SCAN left them after a search in PBEsol, and from its own state with a further hole, and corrected for its size, with r²SCAN's changes of energy in a larger supercell of 128 atoms", "program": "Our DFT code, after the semilocal runs in VASP 6.6.1, with our own scripts for the search, the relaxations and the size correction", "known_error": "As it's run here, against 16 measured levels of s and p elements on a site (13 in Si or Ge), this method was 0.10 eV off on average, or 10% of the gap (42% at worst), and mostly too high, where guessing mid-gap is 31% off. That passed our mark. It gave no value for 2 more. The tests of the method as it's run here weren't blind: the calculation, and our rules for which values count, were refined after results on those cases had been seen, though nothing was fitted to them. Localised holes have come out over 1 eV too deep, which for Li in MgO is over 150% of the measured depth."}, "values": {"host_band_gap_eV": 5.99, "stable_charges": [4, 1, 0, -1, -2], "further_charges_may_be_stable": true, "transition_levels": [{"charges": "+4/+1", "above_valence_band_eV": 0.42, "below_conduction_band_eV": 5.57}, {"charges": "+1/0", "above_valence_band_eV": 0.94, "below_conduction_band_eV": 5.05}, {"charges": "0/-1", "above_valence_band_eV": 1.68, "below_conduction_band_eV": 4.31}, {"charges": "-1/-2", "above_valence_band_eV": 2.42, "below_conduction_band_eV": 3.56}], "capture_of_a_carrier": {"charge_before": -1, "captures": "electron", "zero_phonon_line_eV": 3.56, "relaxation_energy_eV": 0.89, "mean_phonon_energy_meV": 76, "huang_rhys_factor": 11.7, "classical_barrier_to_nonradiative_capture_eV": 2.01, "emission_peak_if_radiative_eV": 2.68, "emission_width_at_300_K_eV": 0.65}}}}, "agreement": "The functionals r²SCAN, HSE06 and DD-RSH-CAM agree that this defect can turn negative (an acceptor level), but not on whether it can also turn positive (a donor level): in r²SCAN it is stable at a charge of 0, −1 and −2; in HSE06 at +1, 0, −1 and −2; in DD-RSH-CAM at +4, +1, 0, −1 and −2. A level counts here however deep it is, and needn't dope the crystal. In r²SCAN a state at a disputed charge isn't counted, so that difference may not be real. Further charges may be stable in each. Of the levels that can be compared, (+1/0) differs most: HSE06 and DD-RSH-CAM put it 6% and 16% of the way up their gaps, and differ by 10% of the gap. Levels that aren't settled in r²SCAN are left out of this comparison, and may differ more. These results aren't independent: the hybrids start from r²SCAN's structures and spins, from each other's, or from their own with a further hole, and try no other charge, and r²SCAN takes HSE06's band edges. At a charge of +1 their spins differ, with a net moment of 1 μB in r²SCAN, 3 μB in HSE06 and 3 μB in DD-RSH-CAM.", "formation_energy_from_the_elements_in_mid_gap": {"about": "The guest comes from its element at 0 K, and any atom that it replaces returns to its own, so no compound limits their chemical potentials. The Fermi level is in the middle of HSE06's gap, and each method has its own lowest charge there. The elements have r²SCAN's structures and magnetic orders in each method, but for weak moments and moves worth under 0.05 eV, and any change that r²SCAN found in a larger supercell is added in each, unless the notes on HSE06 say otherwise. Unless it's noted otherwise, the r²SCAN and rev-vdW-DF2 values are VASP's, shifted by our DFT code's difference from it on single points in r²SCAN. The HSE06 value comes from the same code and supercells as its levels, with no dispersion forces. The rev-vdW-DF2 value comes from single points in VASP on r²SCAN's structures and spins, at each charge within 0.5 eV of the lowest in r²SCAN. HSE06's and rev-vdW-DF2's formation energies haven't been checked against measurements.", "r²SCAN": {"program": "VASP, shifted towards our DFT code", "charge": -2, "energy_eV": 4.11}, "HSE06": {"program": "our DFT code", "charge": -2, "energy_eV": 4.05, "by_charge_with_fermi_level_at_valence_band_top_eV": {"+1": 6.23, "0": 6.53, "−1": 7.54, "−2": 9.28}}, "rev-vdW-DF2": {"program": "VASP, shifted towards our DFT code", "charge": -2, "energy_eV": 3.86}, "agreement": {"on_the_sign": "they agree", "spread_eV": 0.25, "spread_as_percent_of_the_mean_size": 6}}, "explaining_quantities": {"about": "These are for the first supercell, and the charges that came out stable, except those whose energy is only an estimate. Each functional relaxes from the last one's structure, and stops once it's predicted to gain under 8 meV more (16 in r²SCAN, after its first step), so distances may be a few hundredths of an Å off its own minimum, or still the last one's. One k-point can split bonds that should be equal, by as much as 6% for a soft centre in a narrow gap, and so a splitting of that size doesn't show a real distortion. A guest's move off its site may be false too. Orbitals are Kohn–Sham ones at the supercell's one k-point, which misses the band edges, and count from that functional's own valence-band top with no correction for the cell's charge, so they aren't transition levels. The nearest atoms needn't all be bonded.", "host_band_edges_on_r²SCAN's_structure_with_the_mean_potentials_aligned": {"r²SCAN": {"valence_band_top_eV": 0.0, "conduction_band_bottom_eV": 4.48}, "HSE06": {"valence_band_top_eV": -0.63, "conduction_band_bottom_eV": 4.59}}, "host_static_permittivity_in_r²SCAN_principal_values": [8.0, 8.0, 9.3], "r²SCAN": {"moments_and_shares": "within VASP's atomic spheres", "nearest_atoms_of_the_replaced_atom_Å": {"N": [1.89, 1.89, 1.89, 1.91]}, "by_charge": {"+4": {"is_settled": false, "nearest_atoms_Å": {"N": [1.89, 2.03, 2.06, 2.12, 2.15, 2.16], "Al": [2.32, 2.32]}, "guest_off_its_site_Å": 1.73, "largest_move_of_a_host_atom_Å": 1.97, "the_cell's_moment_μB": 0, "highest_filled_orbital": {"eV": 0.05, "percent_on_the_guest": 3}, "lowest_empty_orbital": {"eV": 1.77, "percent_on_the_guest": 0}}, "-1": {"nearest_atoms_Å": {"N": [1.96, 1.96, 1.96, 2.33]}, "guest_off_its_site_Å": 0.2, "largest_move_of_a_host_atom_Å": 0.22, "percent_of_the_trapped_carrier_on_the_guest": 2}, "-2": {"no_atom_moved_in_this_functional": true, "nearest_atoms_Å": {"N": [2.01, 2.02, 2.04, 2.04]}, "guest_off_its_site_Å": 0.02, "largest_move_of_a_host_atom_Å": 0.15, "the_cell's_moment_μB": 0, "highest_filled_orbital": {"eV": 0.59, "percent_on_the_guest": 4}, "lowest_empty_orbital": {"eV": 5.57, "percent_on_the_guest": 0}}}}, "HSE06": {"moments_and_shares": "Hirshfeld's and Voronoi's, in our DFT code", "nearest_atoms_of_the_replaced_atom_Å": {"N": [1.89, 1.89, 1.89, 1.91]}, "by_charge": {"+1": {"nearest_atoms_Å": {"N": [1.87, 2.12, 2.15, 2.22]}, "guest_off_its_site_Å": 0.12, "largest_move_of_a_host_atom_Å": 0.26, "the_cell's_moment_μB": 3, "moment_on_the_guest_μB": 0.08, "highest_filled_orbital": {"eV": -0.15, "percent_on_the_guest": 5}, "lowest_empty_orbital": {"eV": 1.0, "percent_on_the_guest": 8}}, "0": {"nearest_atoms_Å": {"N": [1.89, 1.9, 2.22, 2.29]}, "guest_off_its_site_Å": 0.21, "largest_move_of_a_host_atom_Å": 0.24, "the_cell's_moment_μB": 2, "moment_on_the_guest_μB": 0.04, "highest_filled_orbital": {"eV": 0.06, "percent_on_the_guest": 6}, "lowest_empty_orbital": {"eV": 1.44, "percent_on_the_guest": 6}}, "-1": {"nearest_atoms_Å": {"N": [1.96, 1.96, 1.96, 2.35]}, "guest_off_its_site_Å": 0.21, "largest_move_of_a_host_atom_Å": 0.23, "the_cell's_moment_μB": 1, "moment_on_the_guest_μB": 0.01, "highest_filled_orbital": {"eV": 0.29, "percent_on_the_guest": 5}, "lowest_empty_orbital": {"eV": 1.85, "percent_on_the_guest": 4}}, "-2": {"nearest_atoms_Å": {"N": [2.02, 2.03, 2.04, 2.05]}, "guest_off_its_site_Å": 0.01, "largest_move_of_a_host_atom_Å": 0.16, "the_cell's_moment_μB": 0, "highest_filled_orbital": {"eV": 0.51, "percent_on_the_guest": 4}, "lowest_empty_orbital": {"eV": 6.36, "percent_on_the_guest": 0}}}}, "DD-RSH-CAM": {"moments_and_shares": "Hirshfeld's and Voronoi's, in our DFT code", "nearest_atoms_of_the_replaced_atom_Å": {"N": [1.89, 1.89, 1.89, 1.91]}, "by_charge": {"+4": {"nearest_atoms_Å": {"N": [1.88, 2.04, 2.05, 2.11, 2.13, 2.15], "Al": [2.29, 2.31]}, "guest_off_its_site_Å": 1.75, "largest_move_of_a_host_atom_Å": 2.03, "the_cell's_moment_μB": 0, "highest_filled_orbital": {"eV": 0.02, "percent_on_the_guest": 2}, "lowest_empty_orbital": {"eV": 4.38, "percent_on_the_guest": 2}}, "+1": {"nearest_atoms_Å": {"N": [1.85, 2.14, 2.17, 2.27]}, "guest_off_its_site_Å": 0.15, "largest_move_of_a_host_atom_Å": 0.27, "the_cell's_moment_μB": 3, "moment_on_the_guest_μB": 0.08, "highest_filled_orbital": {"eV": -0.14, "percent_on_the_guest": 5}, "lowest_empty_orbital": {"eV": 2.17, "percent_on_the_guest": 11}}, "0": {"nearest_atoms_Å": {"N": [1.88, 1.9, 2.25, 2.33]}, "guest_off_its_site_Å": 0.23, "largest_move_of_a_host_atom_Å": 0.26, "the_cell's_moment_μB": 2, "moment_on_the_guest_μB": 0.04, "highest_filled_orbital": {"eV": 0.04, "percent_on_the_guest": 6}, "lowest_empty_orbital": {"eV": 2.69, "percent_on_the_guest": 8}}, "-1": {"nearest_atoms_Å": {"N": [1.96, 1.96, 1.96, 2.38]}, "guest_off_its_site_Å": 0.23, "largest_move_of_a_host_atom_Å": 0.25, "the_cell's_moment_μB": 1, "moment_on_the_guest_μB": 0.02, "highest_filled_orbital": {"eV": 0.29, "percent_on_the_guest": 6}, "lowest_empty_orbital": {"eV": 3.18, "percent_on_the_guest": 5}}, "-2": {"nearest_atoms_Å": {"N": [2.02, 2.04, 2.05, 2.06]}, "guest_off_its_site_Å": 0.01, "largest_move_of_a_host_atom_Å": 0.16, "the_cell's_moment_μB": 0, "highest_filled_orbital": {"eV": 0.53, "percent_on_the_guest": 4}, "lowest_empty_orbital": {"eV": 7.21, "percent_on_the_guest": 1}}}}}, "structure": {"host": {"relaxed_in": "r²SCAN", "relaxed_by": "our DFT code", "cell": {"a": 10.019, "b": 6.231, "c": 7.364, "beta": 132.87}, "sites": [["Ga", "2a", 0, 0, 0], ["Al", "2a", 0.0854, 0, 0.6667], ["Al", "2a", 0.5012, 0, 0.0005], ["Al", "2a", 0.5827, 0, 0.666], ["Al", "4b", 0.2511, 0.2502, 0.5008], ["Al", "4b", 0.3348, 0.2494, 0.1681], ["N", "2a", 0.3109, 0, 0.0007], ["N", "2a", 0.3929, 0, 0.6667], ["N", "2a", 0.8052, 0, 1], ["N", "2a", 0.8928, 0, 0.6602], ["N", "4b", 0.0613, 0.2506, 0.5008], ["N", "4b", 0.1471, 0.2548, 0.1709]], "starting_structure": "an ordered model of a disordered alloy, made by putting other elements into a structure from the Materials Project or the Crystallography Open Database and relaxing it with the learned potential PET-OMat"}, "defect_in_r²SCAN": {"supercell_vectors_Å": [[-5.009, -6.231, -5.396], [5.009, -6.231, 5.396], [-5.01, -6.231, 5.398]], "the_16_nearest_atoms_from_the_guest_by_charge_Å": {"+4, not settled": [["N", -1.36, -1.14, -0.65], ["N", 1.65, -1.03, -0.57], ["N", 1.61, -1.02, 0.79], ["N", 1.68, 0.17, -1.28], ["N", -0.76, 0.33, 1.98], ["N", -0.76, 1.88, -0.72], ["Al", -1.56, 0.42, -1.66], ["Al", -1.56, -1.23, 1.2], ["Al", 1.13, 2.03, -0.62], ["Al", 1.13, 0.51, 2.08], ["Ga", -1.43, 1.95, 1.12], ["N", 1.7, 1.99, 1.14], ["N", -0.79, -2.7, 2.03], ["N", -0.8, 0.41, -3.35], ["Al", -1.5, -2.73, -1.56], ["Al", 1.06, 0.29, -3.33]], "-1": [["N", 0.44, -1.66, -0.94], ["N", 0.35, 0.0, 1.93], ["N", 0.44, 1.66, -0.94], ["N", -2.33, 0.0, 0.02], ["Ga", 2.25, 0.0, 1.81], ["Al", 2.28, -1.55, -0.89], ["Al", 2.28, 1.56, -0.89], ["N", 2.93, 0.0, -0.02], ["Al", -0.18, -1.56, -2.66], ["Al", -0.18, 1.56, -2.66], ["Al", -0.16, -3.1, 0.0], ["Al", -0.16, 3.1, 0.0], ["Al", -0.19, -1.55, 2.72], ["Al", -0.19, 1.55, 2.72], ["Al", -2.68, -1.6, -0.9], ["Al", -2.68, 1.61, -0.9]], "-2": [["N", 0.59, 0.01, 1.92], ["N", 0.68, -1.65, -0.95], ["N", 0.68, 1.67, -0.96], ["N", -2.04, 0.01, 0.01], ["Al", -2.46, -1.53, -0.88], ["Al", -2.46, 1.54, -0.88], ["Al", -2.46, 0.0, 1.79], ["Ga", 2.48, 0.01, 1.79], ["Al", 2.5, -1.54, -0.89], ["Al", 2.5, 1.55, -0.89], ["Al", 0.04, -1.55, -2.66], ["Al", 0.05, -3.08, -0.01], ["Al", 0.04, 1.57, -2.66], ["Al", 0.05, 3.09, -0.01], ["Al", 0.03, -1.54, 2.71], ["Al", 0.03, 1.55, 2.71]]}}}, "notes": {"on all the methods": ["Charges from +4 to −2 were calculated, in a supercell of 64 atoms whose images lie 9.6 Å apart. There, at one mean-value k-point, away from Γ, VASP relaxed 230 defect structures with PBEsol, and then, with r²SCAN, the best at each charge that the defect held. A relaxation stops, often at its first step in the second functional, once it is predicted to gain under 4 meV more in the first or 8 meV in the second (16 after its first step), and that gain is counted. One that runs out of steps may have up to 50 meV left. The size correction (after Kumagai and Oba) uses a static permittivity of 8.0 to 9.3 by axis. Of the structures in PBEsol, 60 began from random distortions on the reported site, at charges of +4, +3, +2, +1, 0, −1 and −2, and 24 of these came to no usable end. Where PBEsol left other forms near the best there, the lowest few were relaxed in r²SCAN too. Last, eleven in PBEsol began from the best structure of a nearby charge. That stage found no clearly lower state that is counted. Since the first supercell's size can decide between close structures, one more of them, at a charge of +3, was relaxed in r²SCAN in a larger one too. For the charge +3 such a structure lies 0.76 eV (14% of HSE06's gap) below the earlier choice there, and 0.29 eV below it in the first supercell. It takes that one's place in both cells. A structure that was replaced didn't go on to the hybrids, in which it could be the lower. Each of three sites of Al had its own search through the charges. The numbers here are for the site Al3, on which the defect costs least in PBEsol at a charge of −2. Of the five sites that Al has, only three were calculated.", "The levels on the other sites are only for information, and are from r²SCAN's energies in the first supercell, counted from HSE06's valence-band top. On Al5 it costs 0.04 eV more in mid-gap, and has (+4/−1) unsettled at 0.25 eV; (−1/−2) at 2.14 eV. On Al4 it costs 0.10 eV more in mid-gap, and has (+4/+3) at 0.29 eV; (+3/−1) unsettled at 0.37 eV; (−1/−2) at 2.13 eV. So a lower state on another site may have been missed.", "Only the nearest neighbours are listed, so longer bonds may be left out.", "An element's sites are numbered in the order in which the structure lists them.", "Every value leaves out spin–orbit coupling, which in r²SCAN hardly changes the host's gap.", "The host was relaxed with its symmetry kept. On a coarser k-mesh that both codes took, VASP's gap with the supercell's PAW files differs from our DFT code's in HSE06 by −0.008 eV (−0.2%), and in DD-RSH-CAM by −0.045 eV (−0.7%). The conduction-band bottom is set by our DFT code's gap, so depths below it from VASP's cells would change by as much against VASP's own.", "DD-RSH-CAM's share of exact exchange comes from the electronic permittivity in r²SCAN, and wasn't made self-consistent. Fitted to the screening in the random-phase approximation on r²SCAN's bands, its inverse range is 1.44 Å⁻¹.", "The search can still miss a lower structure. In 91 settled defects of a random sample, twelve further random starting structures at each charge that they held lowered the least energy at some Fermi level by over 0.1 eV in 11, in r²SCAN's first supercell. The median of those falls was 0.4 eV (17% of the gap), and the largest 1.9 eV. Counting unstable charges too, 27 of 424 states fell by over 0.1 eV. This record's values include no such further random structures.", "To scale any error here, 0.1 eV is 1.9% of this crystal's gap in HSE06. The tests and other runs of ours that the methods' notes cite mostly used earlier builds of the programs."], "on r²SCAN": ["Aligned by the mean electrostatic potential, HSE06's valence-band top lies 0.63 eV below r²SCAN's, and its conduction-band bottom 0.11 eV above r²SCAN's, whose gap is 4.48 eV with the supercell's settings. Unless it is said below, a deep level stays put while those edges move, so its depth changes by that edge's shift.", "With r²SCAN, VASP also relaxed the states that are stable or nearly so in a larger supercell, of 128 atoms whose images lie 11.8 Å apart, and corrected them likewise. That changed their energies by +0.51 eV at +4, +0.02 eV at +1, +0.03 eV at −1, +0.04 eV at −1 with the hole trapped and +0.03 eV at −2. The results include those changes, while the structures and the relaxation that follows a capture are the first cell's. Any other charge takes the change of the nearest one that was repeated without a trapped carrier, or of that one's earlier structure where the larger cell chose another. Counting from the valence-band top, and with the structures that the larger cell chose, the first cell alone gave (+4/−1) unsettled at 0.21 eV; (−1/−2) at 2.12 eV.", "The level (0/−1) isn't given: a further hole may well be held like the one before it, but this method can't show how deeply. At the level (−1/−2) the hole is localised on a single N (one with 3 Al and 1 Li neighbours). Its energy is taken from the orbital that it empties, in the distorted cell with that orbital filled, since r²SCAN would spread it out, and moves with the valence-band top from r²SCAN to HSE06.", "At a charge of −2, it has 4 N at 2.01 to 2.04 Å, where Al had 4 N at 1.89 Å. At a charge of +4, it has 6 N at 1.89 to 2.16 Å, where Al had 4 N at 1.89 Å, and lies 1.7 Å off the site, and one N atom has moved 2.0 Å towards the defect's site, and two N have formed a bond of 1.36 Å. At a charge of −1 the defect has the localised hole. 66% of its orbital is on one N. The N's 3 bonds to Al, of 1.83 Å, lengthen by 0.06 Å, and its bond to Li, of 2.04 Å, lengthens by 0.28 Å.", "These energies put the crystal 2 meV per atom above its competing phases of other formulas, which is within the functional's error, so it is taken as level with them, which narrows the chemical potentials' range or fixes them.", "At a charge of −1 the defect can capture an electron from the conduction-band bottom, which frees 3.12 eV. The atoms then move, by 1.1 amu^½ Å in mass-weighted distance, and give 0.76 eV to phonons, so the emission peaks at 2.36 eV. Of that relaxation, 0.22 eV is the correction for the cell's size, mostly for the ions' polarisation beyond it. The motion and its forces are only those within the cell. By the forces that set off that motion, the phonons' mean energy is 76 meV, and so the Huang–Rhys factor is 10.0. That makes the band 0.57 eV wide at half its height in the cold, and 0.60 eV at 300 K. The two states' parabolas cross 1.8 eV up, which is the classical barrier to capture without light. Any error in HSE06's gap passes into these energies. Stiff modes rule the phonons' mean energy, so the Huang–Rhys factor is a lower bound. In our tests of an earlier version of this method in GaN, emission peaks were 0.15 to 0.9 eV too low, or 4 to 26% of its gap.", "These further numbers aren't settled. States at a charge of +3, +2 and 0 aren't counted, since this method can't put a further, loosely held hole on the same footing as the trapped first one. If they are counted, then by r²SCAN's own states, at +4, +3, +2, +1, 0, −1 and −2, without the trapped one, (+3/+2) lies 0.35 eV inside the valence band, the metastable (+4/+3) lies 0.09 eV above the valence-band top, (+2/0) lies 0.22 eV above the valence-band top and (0/−1) lies 0.58 eV above the valence-band top. A carrier in a wide orbital is counted from its band edge there, and moves with it from r²SCAN to HSE06. The energy of so spread a hole depends on the cell. At its one k-point, the perfect crystal's highest filled level lies 0.11 eV below the valence-band top.", "Whether a charge more positive than 0 is stable isn't known, since that turns on an energy that this method can't give.", "These numbers aren't settled, and are only for information. With the Fermi level at the valence-band top, the formation energy came out at 4.99 eV at a charge of +4, 5.45 eV at +1 and 5.42 eV or less at 0. A bound isn't a run's energy, but that of the next charge with a weakly bound carrier added.", "N₂ is taken as no richer than at 1000 K and 1 bar, and all else is at 0 K. With the Fermi level less than 1.39 eV below the conduction-band bottom its energy is below zero, so it would form until it had pushed the Fermi level back.", "HSE06 often makes so wide a gap too narrow, by a few tenths of an eV or, in the widest, by over 2 eV, so levels may lie further from one edge or both than is given, and one just inside the true gap may be missed. The edges' error also passes into the formation energies of charged states, and of those with a shallow or localised carrier.", "The chemical potentials rest on energies at 0 K in r²SCAN, by our DFT code, of the elements, the host and any competing phases, each relaxed within its symmetry and searched for lower magnetic states in small cells. Those phases were picked from lists of known and predicted crystals by earlier calculations and learned potentials' estimates, so one may have been missed. Unmeasured cells that seem to be only the host with a little of the guest weren't counted.", "This Li has no valence electron left to give once the defect's charge is −2, so at +4 the further holes are on the host's atoms."], "on HSE06": ["Our DFT code then relaxed the perfect cell and ten of the defect's structures in HSE06, on the same lattice. The perfect cell's atoms moved by up to 0.01 Å, which gained 0.01 eV, and the defect's structures were given the same moves beforehand. The valence-band top and the gap of 5.23 eV are HSE06's by our DFT code for the crystal's own cell, whose atoms were relaxed likewise, but on a k-mesh and with its symmetry kept. That hardly changed the gap.", "At each structure's end our DFT code searched for a lower electronic state, with the net spin free. The atoms were held in that search, so it can miss a state that is lower only once they have moved. For the states that count it found none more than 0.03 eV lower.", "At a charge of 0 the defect was also relaxed from this hybrid's state at a charge of −1, with a further hole put on another N nearby, which gave the state that counts, whose gain on relaxing is from there. It takes the larger supercell's change at −1, whatever is said of its own charge. At a charge of +1 the defect was also relaxed from this hybrid's state at a charge of 0, with a further hole put on another N nearby, which gave the state that counts, whose gain on relaxing is from there. It takes the larger supercell's change at 0, whatever is said of its own charge.", "With r²SCAN, VASP also relaxed the states that are stable or nearly so in a larger supercell, of 128 atoms whose images lie 11.8 Å apart, and corrected them likewise. That changed their energies by +0.51 eV at +4, +0.02 eV at +1, +0.04 eV at −1 and +0.03 eV at −2. HSE06 wasn't run in that cell, and its energies at those charges are given the same changes. Any other charge takes the change of the nearest one that was repeated without a trapped carrier, or of that one's earlier structure where the larger cell chose another. Where its own hole is spread and not trapped, that state takes the change of the one without it.", "As the Fermi level rises through the gap, the defect's charge goes from +1 to 0, then −1, then −2. (+1/0) lies 0.30 eV above the valence-band top and 4.93 eV below the conduction-band bottom. (0/−1) lies 1.01 eV above the valence-band top and 4.22 eV below the conduction-band bottom. (−1/−2) lies 1.74 eV above the valence-band top and 3.49 eV below the conduction-band bottom.", "Counting from the valence-band top, the study from r²SCAN's energies, in the same gap, has (+4/0) not settled; (0/−1) not settled; (−1/−2) at 2.11 eV. That study's energy at a charge of −1 isn't plain r²SCAN's, whose self-interaction tends to spread a carrier. The trapped hole's energy is taken from its orbital, as calculated in the same structure without that carrier. Not all of that study's levels are settled.", "At a charge of −2, it has 4 N at 2.02 to 2.05 Å, where Al had 4 N at 1.90 Å. At a charge of −1, with one unpaired electron and 64% of the atoms' spin on one N, it has 4 N at 1.96 to 2.35 Å, where Al had 4 N at 1.90 Å. At a charge of 0, with two unpaired electrons and 65% of the atoms' spin on two N, it has 4 N at 1.89 to 2.29 Å, where Al had 4 N at 1.90 Å. At a charge of +1, with three unpaired electrons and 66% of the atoms' spin on three N, it has 4 N at 1.87 to 2.22 Å, where Al had 4 N at 1.90 Å.", "At a charge of +2 it can rearrange, but the best such structure that was found misses being stable by 0.02 eV where it comes nearest: it has 4 N at 1.84 to 2.11 Å, where Al had 4 N at 1.90 Å, and lies 0.4 Å off the site, and 2 N atoms have moved 1.0 to 1.1 Å off their sites, and two N have formed a bond of 1.27 Å.", "The defect's own relaxation in HSE06 gained 0.09 eV at +4, 0.07 eV at +3, 0.08 eV at +2, 0.37 eV at +1, 0.24 eV at 0, 0.01 eV at −1 and 0.01 eV at −2. With self-interaction taken out, the study in r²SCAN traps a hole 2.11 eV from the valence-band top, at a charge of −1. Methods can differ by half an eV or more on such a carrier, even on one structure.", "At a charge of −1 the defect can capture an electron from the conduction-band bottom, which frees 3.49 eV. The atoms then move, by 1.1 amu^½ Å in mass-weighted distance, and give 0.80 eV to phonons, so the emission peaks at 2.69 eV. Of that relaxation, 0.21 eV is the correction for the cell's size, mostly for the ions' polarisation beyond it. The motion and its forces are only those within the cell. By the forces that set off that motion, the phonons' mean energy is 76 meV, and so the Huang–Rhys factor is 11. That makes the band 0.58 eV wide at half its height in the cold, and 0.61 eV at 300 K. The two states' parabolas cross 2.3 eV up, which is the classical barrier to capture without light. Any error in HSE06's gap passes into these energies. Stiff modes rule the phonons' mean energy, so the Huang–Rhys factor is a lower bound. This hybrid's light, as it's calculated here, wasn't checked against measurement.", "HSE06 often makes so wide a gap too narrow, by a few tenths of an eV or, in the widest, by over 2 eV, so levels may lie further from one edge or both than is given, and one just inside the true gap may be missed.", "The search can miss holes that are trapped on separate anions, and the hybrid was given a further start for them only where its notes say so, on one choice of atoms. So a state with several holes may lie lower than any here, by some tenths of an eV or more, which would move or add levels on the valence band's side.", "A further hole began with its spin parallel to the others. "], "on DD-RSH-CAM": ["Our DFT code then relaxed the perfect cell and ten of the defect's structures in DD-RSH-CAM, on the same lattice. The perfect cell's atoms moved by up to 0.01 Å, which gained 0.00 eV, and the defect's structures were given the same moves beforehand. The valence-band top and the gap of 5.99 eV are DD-RSH-CAM's by our DFT code for the crystal's own cell, whose atoms were relaxed likewise, but on a k-mesh and with its symmetry kept. That hardly changed the gap. DD-RSH-CAM's share of exact exchange falls from 100% at short range to 23% at long range, which is the inverse of the crystal's electronic permittivity, and is half way between at 0.3 Å.", "At each structure's end our DFT code searched for a lower electronic state, with the net spin free. The atoms were held in that search, so it can miss a state that is lower only once they have moved. For the states that count it found none more than 0.03 eV lower.", "At a charge of 0 the defect was also relaxed from this hybrid's state at a charge of −1, with a further hole put on another N nearby, which gave the state that counts, whose gain on relaxing is from there. It takes the larger supercell's change at −1, whatever is said of its own charge. At a charge of +1 the defect was also relaxed from this hybrid's state at a charge of 0, with a further hole put on another N nearby, which gave the state that counts, whose gain on relaxing is from there. It takes the larger supercell's change at 0, whatever is said of its own charge.", "With r²SCAN, VASP also relaxed the states that are stable or nearly so in a larger supercell, of 128 atoms whose images lie 11.8 Å apart, and corrected them likewise. That changed their energies by +0.51 eV at +4, +0.02 eV at +1, +0.04 eV at −1 and +0.03 eV at −2. DD-RSH-CAM wasn't run in that cell, and its energies at those charges are given the same changes. Any other charge takes the change of the nearest one that was repeated without a trapped carrier, or of that one's earlier structure where the larger cell chose another. Where its own hole is spread and not trapped, that state takes the change of the one without it.", "As the Fermi level rises through the gap, the defect's charge goes from +4 to +1, then 0, then −1, then −2. (+4/+1) lies 0.42 eV above the valence-band top and 5.57 eV below the conduction-band bottom. It takes more than one electron at once (negative U), and there the charge +3 lies 0.16 eV higher and +2 lies 0.10 eV higher. (+1/0) lies 0.94 eV above the valence-band top and 5.05 eV below the conduction-band bottom. (0/−1) lies 1.68 eV above the valence-band top and 4.31 eV below the conduction-band bottom. (−1/−2) lies 2.42 eV above the valence-band top and 3.56 eV below the conduction-band bottom.", "Counting from the valence-band top, the study from r²SCAN's energies, in HSE06's gap of 5.2 eV, has (+4/0) not settled; (0/−1) not settled; (−1/−2) at 2.11 eV. That puts (−1/−2) 3.12 eV below HSE06's conduction-band bottom. That study's energy at a charge of −1 isn't plain r²SCAN's, whose self-interaction tends to spread a carrier. The trapped hole's energy is taken from its orbital, as calculated in the same structure without that carrier. Not all of that study's levels are settled.", "At a charge of −2, it has 4 N at 2.02 to 2.06 Å, where Al had 4 N at 1.90 Å. At a charge of −1, with one unpaired electron and 69% of the atoms' spin on one N, it has 4 N at 1.96 to 2.38 Å, where Al had 4 N at 1.90 Å. At a charge of 0, with two unpaired electrons and 70% of the atoms' spin on two N, it has 3 N at 1.88 to 2.25 Å, where Al had 4 N at 1.90 Å (of which 1 N is now 2.33 Å away). At a charge of +1, with three unpaired electrons and 72% of the atoms' spin on three N, it has 3 N at 1.85 to 2.17 Å, where Al had 4 N at 1.90 Å (of which 1 N is now 2.27 Å away). At a charge of +4, it has 6 N at 1.88 to 2.14 Å and 1 Al at 2.29 Å, where Al had 4 N at 1.90 Å, and lies 1.8 Å off the site, and one N atom has moved 2.0 Å towards the defect's site, and two N have formed a bond of 1.30 Å.", "At a charge of +2 it can rearrange, but the best such structure that was found misses being stable by 0.10 eV where it comes nearest: it has 4 N at 1.84 to 2.14 Å, where Al had 4 N at 1.90 Å, and lies 0.4 Å off the site, and 2 N atoms have moved 1.1 Å off their sites, and two N have formed a bond of 1.24 Å.", "The defect's own relaxation in DD-RSH-CAM gained 0.15 eV at +4, 0.13 eV at +3, 0.13 eV at +2, 0.33 eV at +1, 0.23 eV at 0, 0.03 eV at −1 and 0.01 eV at −2. With self-interaction taken out, the study in r²SCAN traps a hole 2.11 eV from the valence-band top, at a charge of −1. Methods can differ by half an eV or more on such a carrier, even on one structure.", "At a charge of −1 the defect can capture an electron from the conduction-band bottom, which frees 3.56 eV. The atoms then move, by 1.2 amu^½ Å in mass-weighted distance, and give 0.89 eV to phonons, so the emission peaks at 2.68 eV. Of that relaxation, 0.21 eV is the correction for the cell's size, mostly for the ions' polarisation beyond it. The motion and its forces are only those within the cell. By the forces that set off that motion, the phonons' mean energy is 76 meV, and so the Huang–Rhys factor is 12. That makes the band 0.61 eV wide at half its height in the cold, and 0.65 eV at 300 K. The two states' parabolas cross 2.0 eV up, which is the classical barrier to capture without light. Any error in DD-RSH-CAM's gap passes into these energies. Stiff modes rule the phonons' mean energy, so the Huang–Rhys factor is a lower bound. This hybrid's light, as it's calculated here, wasn't checked against measurement.", "The search can miss holes that are trapped on separate anions, and the hybrid was given a further start for them only where its notes say so, on one choice of atoms. So a state with several holes may lie lower than any here, by some tenths of an eV or more, which would move or add levels on the valence band's side.", "A further hole began with its spin parallel to the others. ", "This Li has no valence electron left to give once the defect's charge is −2, so at +4 the further holes are on the host's atoms."]}, "run_times": ["HSE06 single point, with a search for lower states, in our DFT code, 2 runs (64 atoms): 88 to 151 s each on 8 vCPUs (Intel Xeon).", "HSE06 relaxation, with a search for lower states, in our DFT code, 11 runs (64 atoms): 97 to 796 s each on 8 vCPUs (AMD EPYC, Intel Xeon).", "HSE06 band edges of the host in our DFT code (16 atoms): 16 s on 16 vCPUs (AMD EPYC).", "HSE06 relaxation of the host's own cell in our DFT code (16 atoms): 155 s on 8 vCPUs (Intel Xeon).", "HSE06 band edges of the host in our DFT code (16 atoms): 84 s on 8 vCPUs (Intel Xeon).", "DD-RSH-CAM single point, with a search for lower states, in our DFT code, 2 runs (64 atoms): 66 to 236 s each on 8 vCPUs (AMD EPYC, Intel Xeon).", "DD-RSH-CAM relaxation, with a search for lower states, in our DFT code, 11 runs (64 atoms): 171 to 1,478 s each on 8 vCPUs (AMD EPYC, Intel Xeon).", "DD-RSH-CAM band edges of the host in our DFT code (16 atoms): 28 s on 16 vCPUs (AMD EPYC).", "DD-RSH-CAM relaxation of the host's own cell in our DFT code (16 atoms): 94 s on 8 vCPUs (AMD EPYC).", "DD-RSH-CAM band edges of the host in our DFT code (16 atoms): 79 s on 8 vCPUs (AMD EPYC).", "HSE06 single point of a reference in our DFT code, 2 runs (1 atoms): 12 to 15 s each on 8 vCPUs (AMD EPYC, Intel Xeon).", "r²SCAN single point, with a search for lower states, in our DFT code, 4 runs (64 atoms): 30 to 172 s each on 8 vCPUs (AMD EPYC, Intel Xeon).", "r²SCAN single point of a reference in our DFT code, 2 runs (1 atoms): 3 to 6 s each on 8 vCPUs (AMD EPYC, Intel Xeon)."]}